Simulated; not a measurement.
{"formula": "RbSeH·H2O", "space_group": "Cmc2_1", "property": "band gap", "method": {"name": "HSE06, without phonons or spin–orbit coupling, but for the values that name the coupling", "program": "dft", "known_error": "In our tests on crystals other than halides to which it gave 4 to 6 eV, HSE06 missed 14 measured band gaps by 0.4 eV on average, nearly always too narrow, and 28 edges of absorption by as much, either way."}, "values": {"band_gap_eV": 4.09, "gap_type": "direct", "valence_top_at": "Γ", "conduction_bottom_at": "Γ", "least_direct_gap_eV": 4.09, "band_gap_with_spin_orbit_eV": 4.07}, "structure": {"cell": {"a": 4.932, "b": 12.561, "c": 6.688}, "sites": [["Rb", "4a", 0, 0.1428, 0], ["O", "4a", 0, 0.2127, 0.4347], ["H", "4a", 0, 0.3959, 0.2682], ["H", "8b", 0.155, 0.1665, 0.471], ["Se", "4a", 0, 0.4403, 0.0651]], "relaxed_in": "r²SCAN+rVV10", "starting_structure": "a calculated one, made by putting other elements into a structure from the Materials Project or the Crystallography Open Database and relaxing it with the learned potential PET-OMat"}, "ground_state": {"method": "r²SCAN+rVV10", "program": "dft", "energy_above_hull_meV_per_atom": 25, "band_gap_eV": 3.49, "magnetic_order": "none"}, "notes_on_the_results": {"notes": ["The gap with spin–orbit coupling is HSE06's, less the 0.02 eV that the coupling takes from the gap in r²SCAN on this structure."]}, "run_times": {"this_property": ["HSE06 single point with band energies (12 atoms, 36 k-points, bands at 4 k-points): 18 s on 16 vCPUs (Intel Xeon).", "r²SCAN single point, 2 runs (12 atoms): 14 s (48 k-points) and 26 s (192 k-points) on 4 vCPUs (Intel Xeon).", "r²SCAN single point with band energies, 2 runs (12 atoms, 48 k-points): 14 s (bands at 4 k-points) and 16 s (bands at 71 k-points) on 4 vCPUs.", "r²SCAN+SOC single point with band energies (12 atoms, 48 k-points, with a search for the band edges over many further k-points): 29 s on 16 vCPUs (Intel Xeon).", "Together these used 17 vCPU-minutes.", "Of these, the runs added for a study of the band edges with spin–orbit coupling (methods run: r²SCAN, r²SCAN+SOC) used 12 vCPU-minutes.", "A calculation may also rest on runs that weren't added for it."]}}